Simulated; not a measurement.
{"formula": "ZnSnAs2", "space_group": "R3m", "property": "band gap", "method": {"name": "HSE06, without phonons or spin–orbit coupling, but for the values that name the coupling", "program": "dft", "known_error": "In our tests HSE06 closed several narrow gaps, of up to 0.3 eV, and an optical one of 0.75 eV. A zero can also be false where the real crystal has a lower symmetry."}, "caution": "The crystal's structure or ground state is in some doubt; see the notes after the results.", "values": {"band_gap_eV": 0.0, "band_gap_with_spin_orbit_eV": 0.0}, "measured": ["Measured on ZnSnAs2 (I-42d): band gap 0.73 eV.", "Measured on ZnSnAs2 (I-42d): band gap 0.7 eV (polycrystal, thermal gap from Arrhenius slope of high-temperature conductivity)."], "structure": {"cell": {"a": 4.136, "c": 20.218}, "sites": [["Zn", "3a", 0, 0, 0], ["Sn", "3a", 0, 0, 0.4817], ["As", "3a", 0, 0, 0.355], ["As", "3a", 0, 0, 0.873]], "relaxed_in": "r²SCAN+rVV10", "starting_structure": "a calculated one from the Alexandria database"}, "ground_state": {"method": "r²SCAN+rVV10", "program": "dft", "energy_above_hull_meV_per_atom": 41, "band_gap_eV": 0.0, "band_gap_with_spin_orbit_eV": 0.0, "magnetic_order": "none"}, "notes_on_the_results": {"notes": ["The bands touch, cross or nearly do, so any gap is under 0.05 eV.", "The band edges aren't followed once the gap has closed, so how far the bands overlap or have crossed is unknown.", "When HSE06 is made self-consistent with spin–orbit coupling, any gap is still under 0.05 eV.", "The remaining notes are on the crystal's structure and ground state.", "The crystal lies 41 meV per atom above another structure of this formula, a measured one (COD 2310651) in space group I-42d.", "The ground state's bands, in r²SCAN+rVV10, touch or overlap only slightly, and that functional can close a real gap."]}, "run_times": {"this_property": ["HSE06 single point with band energies (4 atoms, 196 k-points, bands at 4 k-points): 55 s on 16 vCPUs (AMD EPYC).", "HSE06+SOC single point with band energies, 2 runs (4 atoms, 196 k-points): 3.1 min (bands at 3 k-points) and 6.0 min (bands at 2 k-points) on 16 vCPUs (AMD EPYC).", "Together these used 2.7 vCPU-hours."]}}